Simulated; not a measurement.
{"formula": "CeMg5Ru2", "space_group": "P4_2/ncm", "property": "Bader charges", "method": {"name": "r²SCAN, with Bader's analysis of the density", "program": "our DFT code", "known_error": "In our tests on over 100 crystals, our DFT code's and VASP's mean charges of an element differed by 0.01 e in the median, and by about 0.3 e at most, in perchlorates, where our DFT code's match a calculation with all the electrons."}, "notes": ["Sites are numbered by element in the order of the structure's list, and are given only where an element's atoms differ by 0.05 e or more.", "A Bader charge is not an oxidation state: in a salt it's usually smaller, and in an alloy it also counts how the atoms share the space.", "Our own script averages the atoms' charges, and gives any maximum of the density on a bond between two like atoms of a non-metal or metalloid to those atoms.", "Electrons between the atoms, as in an electride, count as an atom's unless the density has a maximum there.", "The remaining notes are on the crystal's structure and ground state.", "r²SCAN leaves the 4f electron of trivalent Ce at the Fermi level, which can make an insulator a metal. A partly filled 4f shell has several states in r²SCAN, and a calculation can end in one that is up to 0.1 eV per atom above the lowest."], "structure": {"origin_choice": 2, "cell": {"a": 9.576, "c": 7.264}, "sites": [["Ce", "4e", 0.25, 0.25, 0.0788], ["Mg", "4c", 0, 0, 0.5], ["Mg", "16j", 0.0517, 0.7021, 0.6496], ["Ru", "8i", 0.0883, 0.0883, 0.1581]], "relaxed_in": "r²SCAN", "starting_structure": "a calculated one from the Materials Project"}, "values": {"mean_charges_e": {"Ce": 0.81, "Mg": 1.33, "Ru": -3.73}, "charges_of_unlike_sites_e": {"Mg1": 1.29, "Mg2": 1.34}, "mean_basin_volumes_Å3": {"Ce": 22.8, "Mg": 9.3, "Ru": 48.6}}, "ground_state": {"method": "r²SCAN", "program": "our DFT code", "energy_above_hull_meV_per_atom": 0, "magnetic_order": "none"}, "run_times": {"this_property": ["Our DFT code, r²SCAN single point with Bader charges (32 atoms, 128 k-points): 58 s on 16 vCPUs (AMD EPYC)."]}}